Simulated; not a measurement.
{"film": "amorphous In–Ga oxide (In:Ga = 3:1)", "defect": "one added F", "series": "Added F atoms in amorphous In–Ga oxide (In:Ga = 3:1), from site to site", "method": "Plane-wave PAW DFT in our DFT code, at the one k-point (¼, ¼, ¼) and at the film's own fixed lattice. r²SCAN found the structures, with the middle of a smooth cutoff at 330 eV in the searches and then at 540 eV. HSE06, DD-PBE0 and HISS are single points at those structures, at 510 eV. DD-PBE0 has 1/ε∞ = 0.255 of exact exchange, by the film's calculated ε∞, and HISS is a double range-separated hybrid. An even number of electrons was relaxed without spin, and then tested for a lower magnetic state in r²SCAN, but not in the hybrids. \"HSE06, relaxed\" is no single point, but has each structure converged again in HSE06. At each charge DFT relaxed starting structures about the site. Where a first round of those gave a form of the wanted sort, with an even number of electrons, a learned potential proposed more. The lowest form of that sort was taken, which needn't be the lowest in the cell. Where hops were searched, it then settled, step by step, into any lower minimum that it reaches with its charge kept, either over less than 0.2 eV or, if that minimum is no hop away, by a way no higher than its lowest hop. The film wasn't annealed about it. Only the ion F⁻ was searched, between the film's atoms or in the place of an O that it pushes out. The first starts lay within about 3.5 Å of the chosen O, and were followed wherever they relaxed to. A formation energy has the Fermi level at the same method's conduction edge, counts F from ½F₂ at rest, and has Kumagai and Oba's correction for a charge's images. The edges are from a 2×2×2 mesh through Γ. Electrons that spread over more than a quarter of the atoms are the band's, and give no value. Atoms' charges and spins, lengths and harmonic wavenumbers are r²SCAN's, the last with all but the defect's own atoms held. A free energy adds the ideal gases, those atoms' modes and an O₂'s spin states, less the chosen O's three modes for each O of the film that those atoms include or replace, and no other change in the film's vibrations or edges. To see whether the glass itself had relaxed, each of r²SCAN's forms was undone and relaxed, which can miss a gain. A form one hop away wasn't, and may include one. It's the end of a hop that was recorded, and others may end lower. In, Ga and Zn count as bonded to O, F or N within 2.65, 2.35 and 2.5 Å, and to Cl within 0.35 more. Two anions are bonded within 2.1 Å, or 2.3 with Cl. A metal's count of O leaves out an added O₂. Its bond to O is broken or made if it passes that length by 0.15 Å on both sides. Coordinates are in Å from the middle of the defect's anions, or from the O that has most of a lone hole, as are a form's distances to the chosen site and to other forms. The film's change leaves out any atom that is added or taken out, with its bonds.", "film's_making": "The film is modelled by 8 cubic, periodic and stoichiometric cells of 180 atoms, with no surface and no hydrogen of their own. A learned potential cooled each from a melt, at 10 K/ps from 1,900 to 700 K, at no pressure. r²SCAN relaxed the cells to zero pressure, though a cube keeps a shear stress of about 1 GPa, and aged them: it put a vacancy (neutral, and +2) or a proton at each O, or a hydride beside each metal atom, relaxed, undid that and relaxed again, and kept any form that was over 0.04 eV lower with no O–O or metal–metal bond. A wider search can still find lower ones. A sputtered or ALD film isn't made so, and its structure may differ.", "known_errors": "At 30 sites of ten such defects in three compositions, r²SCAN's search was repeated with up to twice the starts and other random shakes. Of their 55 forms, 51 kept their energy within 0.05 eV. The other four differed by 0.3 to 0.5 eV (20 to 35% of r²SCAN's mean gap), two each way, so a search can miss a lower form. In cells four times as large, relaxed again in r²SCAN at the lower cutoff and with no new search, 55 formation energies moved by 0.13 eV, and 39 levels by 0.12 (root mean squares; both about 9% of that gap). Those of charged added O, of two holes and of two trapped electrons moved by up to 0.5. At the same structures, 16 r²SCAN levels differed in VASP by 0.04 eV, and 47 formation energies by 0.08 (root mean squares; 3 and 6% of that gap).", "lab_check": "No energy or level of this defect in an amorphous film was compared with a measurement, so those and their trends with composition are unchecked. In crystals, the enthalpies of making ZnF₂ and GaF₃ from their metals' oxides and F₂, with O₂ given off, were compared with measured ones, at 298 K and with r²SCAN's harmonic modes. HSE06's were 2.5% off (0.05 eV for each F; a root mean square), within our bar of 0.2 eV, r²SCAN's and DD-PBE0's 3%, and HISS's 6%. HSE06's gap of amorphous InGaZnO₄ is 21% under measured ones, and DD-PBE0's and HISS's are 8 to 9% over.", "cell": {"atoms": "In54 Ga18 O108", "side_Å": 13.26, "film's_density_g/cm³": 6.51}, "site": "cell 7, site 149, an O that was chosen at random, apart from its cell's others", "cell's_gap_eV": {"r²SCAN": 1.27, "HSE06": 2.28, "DD-PBE0": 3.02, "HISS": 3.25, "HSE06, relaxed": 2.34}, "calculated_static_permittivity_in_the_correction": 15.0, "charges": [{"charge": "−1", "starting_structures": "45", "it_is": "a fluoride ion", "its_anions": [{"atom": "F", "its_metals_(and_how_many_O_each_has)": "Ga at 2.02 Å (4 O), In at 2.22 Å (6 O), Ga at 2.33 Å (4 O)", "Bader_charge_e": -0.82}], "from_the_chosen_site_Å": 2.73, "film's_change": {"furthest_move": "O by 0.76 Å", "move_over_0.5_Å": "1 O"}, "atoms_within_3.5_Å_xyz": "F 0.00 0.00 0.00; Ga 0.78 1.29 1.35; In 0.60 -1.38 -1.64; Ga -1.98 0.54 -1.12; O 1.62 1.86 -0.27; O -2.48 -0.31 0.49; O 0.61 -0.20 2.51; O 0.08 -2.60 0.30; O -1.27 -0.64 -2.30; O -1.06 2.14 -1.30; O 2.44 -1.46 -0.55; In 1.60 -1.85 1.63; O -0.83 2.23 1.74; O 1.41 0.42 -2.72; In -1.86 -2.26 1.01; Ga 0.84 2.19 -2.03; In 3.07 0.63 -1.31", "its_own_atoms'_wavenumbers_cm⁻¹": [383, 295, 249], "formation_energy_eV": {"r²SCAN": -2.3, "HSE06": -2.17, "DD-PBE0": -2.51, "HISS": -2.77, "HSE06, relaxed": -2.2}, "of_which_the_images'_correction_in_r²SCAN_eV": 0.07, "to_add_for_a_free_energy_eV": {"against": "1 bar of F₂", "100 °C": 0.34, "250 °C": 0.46}}], "note_on_the_runs": "A run of rough relaxations has up to four, with the time of all and the steps of the longest.", "run_times": ["rough r²SCAN relaxations of a search, in our DFT code, 13 runs (180 to 181 atoms): 91 to 1,592 s each on 4 vCPUs (AMD EPYC, Intel Xeon).", "relaxations with a learned potential, and not DFT (181 atoms): 7 s on one shared H100.", "r²SCAN relaxation and single point, in our DFT code (181 atoms): 215 s on 8 vCPUs (AMD EPYC).", "single points in HSE06, DD-PBE0, HISS, with the search for lower states, in our DFT code (181 atoms): 51 s on one H100.", "HSE06 relaxation and single point, in our DFT code (181 atoms): 27 s on one H100.", "r²SCAN force constants by finite differences, in our DFT code, 2 runs (180 to 181 atoms): 189 to 212 s each on 8 vCPUs (AMD EPYC).", "the molecule F₂ in each method, with its modes, in our DFT code (2 atoms): 210 s on 8 vCPUs (AMD EPYC 9755).", "rough r²SCAN relaxations of a search, in our DFT code (180 atoms): 9 s on one H200.", "r²SCAN relaxation and single point, in our DFT code (180 atoms): 24 s on one H200.", "single points in HSE06, DD-PBE0, HISS, with the search for lower states, in our DFT code (180 atoms): 54 s on one H200.", "HSE06 relaxation and single point, in our DFT code (180 atoms): 24 s on one H200.", "single points in r²SCAN, HSE06, DD-PBE0, HISS, with the search for lower states, in our DFT code (180 atoms): 154 s on one H200.", "single points in HSE06, with the search for lower states, in our DFT code (180 atoms): 47 s on one H200."]}